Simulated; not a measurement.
{"formula": "Y5SnS4", "space_group": "I4/m", "property": "Mössbauer parameters", "of": {"nucleus": "119Sn"}, "method": {"name": "r²SCAN", "program": "dft", "known_error": "In our tests its isomer shifts missed 27 measured ones by 0.12 mm/s on average, and its splittings were typically a quarter off, and too large for tin(II)."}, "notes": ["The parameters are for atoms at rest. Velocities are for the γ ray of 23.87 keV. The splitting has the sign of eQVzz, for the excited level's tabulated quadrupole moment Q of −132 mb (Stone, IAEA, INDC(NDS)-0833, 2021).", "The isomer shift is against CaSnO₃ or SnO₂, from the density at the nucleus by a straight line that is fitted to the measured shifts of 27 sites. How well it ranks similar crystals hasn't been tested.", "Spin–orbit coupling is left out, which can move the gradients at and beside Sn. In our tests it moved some heavy elements' by next to nothing, and Bi's in Bi₂Se₃ by over half."], "structure": {"cell": {"a": 8.984, "c": 5.707}, "sites": [["Y", "2a", 0, 0, 0], ["Y", "8h", 0.1899, 0.396, 0], ["Sn", "2b", 0, 0, 0.5], ["S", "8h", 0.1033, 0.6985, 0]], "relaxed_in": "r²SCAN", "starting_structure": "a calculated one from the Alexandria database"}, "values": {"sites": {"Sn": {"isomer_shift_mm_per_s": 1.92, "quadrupole_splitting_mm_per_s": -0.12, "Vzz_1e21_V_per_m2": 1.41, "asymmetry": 0, "Vzz_axis": "along c (towards a neighbouring Y)"}}}, "ground_state": {"method": "r²SCAN", "program": "dft", "energy_above_hull_meV_per_atom": 49, "magnetic_order": "none"}, "notes_on_the_results": {"notes": ["By Löwdin's projections, Sn's valence shell holds 1.32 s and 3.40 p electrons, of which the p orbital along the axis of Vzz holds 1.11 electrons, and the two across it 1.15 each on average. These counts move charge from anions to cations, so they compare only between sites with like neighbours, and to about 0.03 electron. In our tests an imbalance of under 0.2 electron followed the gradient poorly. In a few test crystals an s electron was worth about +3.6 mm/s of shift, and a p electron −0.4."]}, "run_times": {"this_property": ["r²SCAN single point with electric field gradients, 2 runs (10 atoms): 14 s (864 k-points) and 21 s (2,048 k-points) on 16 vCPUs (Intel Xeon).", "r²SCAN single point (10 atoms, 384 k-points): 36 s on 4 vCPUs (Intel Xeon).", "Together these used 12 vCPU-minutes."]}}